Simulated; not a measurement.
{"formula": "MgTa2Co2", "space_group": "P4/mbm", "property": "relaxed structure and formation energy", "method": {"name": "r²SCAN", "program": "dft", "known_error": "On magnetic metals in our tests, it missed measured formation enthalpies by 0.08 eV per atom and volumes by 2% on average. Its competing phases and elements may have used any of our builds. Put on one zero, their energies agreed within 0.13 meV per atom in nine of ten, but about one magnetic run in fifty ended in another state."}, "notes": ["A learned potential took the relaxation's first steps, and DFT finished it. No distortion of lower symmetry was looked for, except any that an order of spins or orbitals brings, so the crystal may be unstable against one.", "The values with spin–orbit coupling rest on a further run, with no atom moved and the spins started along c. All the others leave it out.", "The hull is built from a list of measured and predicted phases of these elements, in the same method. Most of those were relaxed by a learned potential and then loosely by DFT, which in a few left the potential's cell as it was.", "In our tests the cohesive energies of 22 transition metals missed by 0.4 eV per atom on average, and a compound carries its elements' errors in proportion.", "The states at the Fermi level are averaged over about 0.1 eV.", "The formation energy is relative to hcp Mg, bcc Ta and ferromagnetic fcc Co (lower in r²SCAN than its usual form).", "Our list of phases has no other structure of this formula, so none was compared.", "r²SCAN puts the magnetic metals Cr, Fe and Co too low in energy beside many of their compounds, so one that has been made can seem unstable, most of all where that element is among its competing phases. In our tests, the formation energies of CoSb, Co₂P, Zr₂Co, HfCo₂, FeGe, FeSi and Cr₃Si lay about 0.1 to 0.2 eV per atom above measured ones, but those of Pt's alloys with Cr or Fe (CrPt₃, FePt, FePt₃ and Fe₃Pt) lay about as far below.", "r²SCAN can give a metal moments that are too large, or that the real one lacks, and can choose the wrong order."], "structure": {"cell": {"a": 7.099, "c": 2.987}, "sites": [["Mg", "2a", 0, 0, 0], ["Ta", "4h", 0.1637, 0.6637, 0.5], ["Co", "4g", 0.37, 0.87, 0]], "relaxed_in": "r²SCAN", "before_relaxation": {"source": "a calculated one from the Alexandria database", "space_group": "P4/mbm", "cell": {"a": 7.117, "c": 2.998}, "sites": [["Mg", "2a", 0, 0, 0], ["Ta", "4h", 0.1649, 0.6649, 0.5], ["Co", "4g", 0.3709, 0.8709, 0]]}}, "values": {"formation_energy_eV_per_atom": -0.029, "energy_above_hull_meV_per_atom": 137, "cohesive_energy_eV_per_atom": 5.44, "band_gap_eV": 0.0, "states_at_fermi_level_per_eV_per_atom": 0.36, "unenhanced_sommerfeld_coefficient_mJ_per_K2_per_mol_of_atoms": 0.84, "density_g_per_cm3": 11.12, "volume_Å3_per_atom": 15.05, "magnetic_order": "antiferromagnetic", "kind_of_order_is_decided_in_this_method": true, "net_moment_μB_per_formula_unit": 0.0, "formation_energy_with_spin_orbit_eV_per_atom": -0.034, "band_gap_with_spin_orbit_eV": 0.0, "states_at_fermi_level_with_spin_orbit_per_eV_per_atom": 0.36, "dimensions_of_bonding": 3, "is_polar": false, "nearest_neighbours_Å": {"Ta–Co": 2.55, "Mg–Co": 2.78}, "neighbours": {"Mg": "4 Co at 2.78 Å, 2 Mg at 2.99 Å and 8 Ta at 3.05 Å", "Ta": "6 Co (2 at 2.55 and 4 at 2.58 Å), 2 Ta at 2.99 Å and 4 Mg at 3.05 Å", "Co": "6 Ta (2 at 2.55 and 4 at 2.58 Å), 3 Co (1 at 2.61 and 2 at 2.99 Å) and 2 Mg at 2.78 Å"}, "lowest_mixture_of_other_formulas": [{"formula": "TaCo", "space_group": "Pm-3m", "share_of_atoms": 0.8, "formation_energy_eV_per_atom": -0.207, "structure_is_from": "the Materials Project"}, {"formula": "Mg", "share_of_atoms": 0.2}], "energy_above_that_mixture_meV_per_atom": 137}, "run_times": {"relaxation_and_ground_state": ["The learned potential PET-OMat, first guess at the structure, which DFT may not use (10 atoms): 8 s on 4 vCPUs (AMD EPYC).", "r²SCAN single point, 9 runs (10 atoms): from 10 s (216 k-points, light settings) to 36 s (550 k-points, spin-polarised) on 4 vCPUs (AMD EPYC), summing to 3.4 min.", "r²SCAN single point, 6 runs (spin-polarised): from 10 s (20 atoms, 108 k-points, light settings) to 30 s (10 atoms, 550 k-points) on 16 vCPUs, summing to 1.9 min.", "r²SCAN relaxation, 3 runs (10 atoms, 252 k-points, spin-polarised): from 14 s to 19 s (both of those: 5 steps) on 16 vCPUs (AMD EPYC), summing to 48 s.", "r²SCAN single point, 2 runs (20 atoms, 108 k-points, spin-polarised, light settings): 48 to 49 s each on 4 vCPUs (AMD EPYC).", "r²SCAN single point with band energies (10 atoms, 550 k-points, bands at 262 k-points, spin-polarised): 19 s on 16 vCPUs (AMD EPYC).", "r²SCAN single point with density of states (10 atoms, 162 k-points, 1,296-point k-mesh for the density of states, spin-polarised): 14 s on 16 vCPUs (AMD EPYC).", "r²SCAN+SOC single point with density of states (10 atoms, 162 k-points, 1,296-point k-mesh for the density of states): 28 s on 16 vCPUs (AMD EPYC).", "Together these used 80 vCPU-minutes."]}}